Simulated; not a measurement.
{"formula": "Yb2Cu2O5", "space_group": "Pna2_1", "property": "band gap and magnetic moments under pressure", "method": {"name": "r²SCAN, from cells of slightly less and more volume with the shape and atoms relaxed, at 0 K", "program": "dft", "known_error": "In our tests of r²SCAN on nine mostly stiff crystals without moments, the gap's dE/d ln V was on average 1.0 eV from the measured one and its dE/dP 7 meV per GPa, though a soft crystal's error per GPa can be many times that, and those tests say nothing of a magnet's slopes."}, "notes": ["The slopes leave out spin–orbit coupling, which can change them.", "The remaining notes are on the crystal's structure and ground state.", "r²SCAN binds trivalent Yb too weakly, by about 0.6 eV for each Yb atom beyond its usual error, and divalent YbCl₂ by 0.4, in our tests against measurement. It also puts Yb's filled 4f levels too high, which narrows the gap of a compound of divalent Yb or closes it. r²SCAN binds monovalent Cu in oxides too weakly against divalent Cu and the metal, by about 0.1 eV for each Cu atom in our test against measurement. So it makes Cu₂O unstable against CuO and Cu, though the real one is stable.", "Beside the open 4f shell of trivalent Ce, Eu or Yb, the gap in r²SCAN usually opens at the 4f levels, and was 4 to 8 times too narrow in our tests on five oxides.", "r²SCAN can choose the wrong magnetic order, or give one to a crystal that really has none."], "caution": "Some of these results are doubtful; see the notes after them.", "structure": {"cell": {"a": 10.724, "b": 3.441, "c": 12.279}, "sites": [["Yb", "4a", 0.0424, 0.2187, 0], ["Yb", "4a", 0.2078, 0.219, 0.3304], ["Cu", "4a", 0.011, 0.3429, 0.717], ["Cu", "4a", 0.2385, 0.1521, 0.6139], ["O", "4a", 0.073, 0.28, 0.5662], ["O", "4a", 0.0768, 0.726, 0.3558], ["O", "4a", 0.1247, 0.3326, 0.1653], ["O", "4a", 0.1734, 0.7203, 0.9751], ["O", "4a", 0.1764, 0.2148, 0.7651]], "relaxed_in": "r²SCAN", "starting_structure": "a measured one from the Crystallography Open Database"}, "values": {"gap_slope_with_pressure_meV_per_GPa": null, "gap_slope_with_log_volume_eV": null, "least_direct_gap_slope_with_log_volume_eV": null, "log_moment_slope_with_log_volume": null, "hydrostatic_bulk_modulus_GPa": null}, "ground_state": {"method": "r²SCAN", "program": "dft", "energy_above_hull_meV_per_atom": 29, "band_gap_eV": 0.36, "band_gap_with_spin_orbit_eV": 0.37, "magnetic_order": "ferrimagnetic"}, "notes_on_the_results": {"notes": ["Under pressure the cell's shape doesn't follow smoothly, so the numbers that follow may be far off, and don't count as results. With 1% less and more volume (steps of 0.01 in ln V), and the shape and atoms relaxed, in the same magnetic order, the pressure changes by +1.33 and −1.38 GPa, which is a bulk modulus of 135 GPa. Each 1% of volume changes a by 0.20%, b by 0.42% and c by 0.38%. The r²SCAN gap changes by +41 meV when squeezed and by +14 meV when stretched. Those make no single slope. The squeezed side alone gives a dE/d ln V of −4.13 eV and the stretched side 1.42, and neither counts as a result. The least direct gap changes by +25 meV when squeezed and by −5 meV when stretched. Those make no single slope. The squeezed side alone gives a dE/d ln V of −2.54 eV and the stretched side −0.53, and neither counts as a result. The integral of the spin density's size, which is 0.41 μB per atom, changes by +1.85% when squeezed and by +1.62% when stretched, but some spins turn over, so no slope is given.", "Its elastic constants didn't settle whether the structure is mechanically stable, and these results are for it with its symmetry kept.", "The remaining notes are on the crystal's structure and ground state.", "The ground state's band edges weren't searched for again with spin–orbit coupling, so its gap with that may be too wide."]}, "run_times": {"this_property": ["r²SCAN relaxation in a fixed cell, with its SCF unconverged, 7 runs (36 atoms, 108 k-points, spin-polarised): 15 to 20 min each on 16 vCPUs (Intel Xeon), summing to 1.9 h.", "r²SCAN relaxation in a fixed cell, 7 runs (36 atoms, 108 k-points, spin-polarised): from 54 min (4 steps) to 1.7 h (7 steps) on 32 vCPUs (Intel Xeon), summing to 7.6 h.", "r²SCAN relaxation in a fixed cell (36 atoms, 108 k-points, spin-polarised, 6 steps): 39 min on 16 vCPUs (Intel Xeon).", "r²SCAN single point with band energies, 3 runs (36 atoms, 108 k-points, spin-polarised): from 2.7 min (bands at 40 k-points) to 4.5 min (bands at 41 k-points) on 16 vCPUs (Intel Xeon), summing to 11 min.", "Together these used 287 vCPU-hours."]}}